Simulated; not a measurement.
{"formula": "LaZrTi", "space_group": "P4/nmm", "property": "optical response and colour of a metal", "method": {"name": "r²SCAN", "program": "dft", "known_error": "In our tests on 21 metals, its reflectance near 633 nm missed the measured one by 4 percentage points in the median, but by 19 to 28 in copper, TiN and AuAl₂, and in an earlier test by 38 in VN."}, "notes": ["The spectrum is that of independent particles, without local fields or spin–orbit coupling. The free electrons' damping isn't calculated, but taken as 0.1 eV. The transitions between bands are smeared by 0.1 eV, and their lifetimes, which would smooth peaks and dips, are left out.", "A reflectance is a flat surface's at normal incidence, and the colour is that of its mirror reflection in daylight. They and ε are means over polarisations. The film is free-standing and has that mean ε, and the sunlight is AM1.5G. The sphere is far smaller than the wavelength, and a value for a range is a mean over photon energy.", "r²SCAN misplaces the f levels of La, so the transitions from or to them are unreliable.", "The lowest plasmon is taken as the first energy at which ε₁ rises through zero with an ε₂ under 2, or under 5 if that zero is sharp. The strongest peak of energy loss can lie far higher. Over 8 eV ε₁ often grazes zero, so the plasmon can be many eV wide, and another zero could have counted. Its energy hasn't been tested against measurement."], "structure": {"origin_choice": 2, "cell": {"a": 3.508, "c": 12.223}, "sites": [["La", "2c", 0.25, 0.25, 0.1142], ["Zr", "2c", 0.25, 0.25, 0.6896], ["Ti", "2c", 0.25, 0.25, 0.4525]], "relaxed_in": "r²SCAN", "starting_structure": "a calculated one from the Alexandria database"}, "values": {"unscreened_plasma_energy_of_free_electrons_eV": 3.55, "least_unscreened_plasma_energy_over_polarisations_eV": 2.94, "polarisation_of_plasmon_and_onset": "across c", "lowest_plasmon_eV": 9.65, "interband_onset_eV": null, "reflectance_percent": {"450 nm": 66, "550 nm": 64, "633 nm": 66, "650 nm": 66}, "permittivity_at_633_nm": {"ε1": -11, "ε2": 25}, "interband_ε2": {"0.5 eV": 124, "0.75 eV": 84, "1 eV": 64, "1.25 eV": 45, "1.5 eV": 35, "2 eV": 25, "3 eV": 12, "5 eV": 5.5}, "plasmonic_quality_−ε1/ε2_at_633_nm": 0.44, "colour_CIELAB": {"L*": 84, "a*": 2, "b*": -1, "C*": 2}, "sunlight_absorbed_by_an_opaque_piece_percent": 31, "daylight_through_a_10_nm_film_percent": 18, "width_of_hyperbolic_range_eV": 0.0, "absorption_of_a_small_sphere_in_water_um2_per_um3": {"400 to 700 nm": 13, "700 to 1350 nm": 3.4}, "mean_interband_ε2_from_800_to_2500_nm": 66}, "ground_state": {"method": "r²SCAN", "program": "dft", "energy_above_hull_meV_per_atom": 115, "magnetic_order": "none"}, "notes_on_the_results": {"notes": ["The free electrons' plasma energy is 3.55 eV (3.8 across c and 2.9 along c). The plasmon is given for light polarised across c, where the crystal conducts best. With the transitions between bands, the lowest plasmon lies at 9.65 eV, where that polarisation's ε₁ rises through zero and ε₂, with the free electrons' part, is 1.2.", "For light polarised across c, the ε₂ of the transitions between bands is already over 1 at 0.3 eV, the lowest energy that is looked at, so no onset is given. A clear window, in which it stays under 1 just above the plasmon, is looked for only where the plasmon lies under 5 eV.", "At 633 nm, depending on the polarisation, it reflects 65% across c and 70% along c, a contrast of 5 points.", "The absorption of a small sphere of it in water has no strong, clear peak between 0.5 and 5 eV, but rises to 93 μm² per μm³ by 5 eV. The sphere's plasmon needs ε₁ near −3.5 and a small ε₂.", "From 0.3 eV, the lowest energy that is looked at, to 0.67 eV, ε₁ is negative for one polarisation and positive for another. But to count as hyperbolic it has to be larger in size than ε₂ in both, and no such range is 0.05 eV wide. Within that stretch it comes nearest at 0.51 eV, where ε is −51 + 126i across c and 56 + 141i along c."]}, "run_times": {"this_property": ["r²SCAN single point with independent-particle optics (6 atoms, 392 k-points, 124 bands, k·p interpolation between the k-points): 61 s on 4 vCPUs (AMD EPYC)."]}}